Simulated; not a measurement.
{"formula": "BiCuO2", "space_group": "P2_1/m", "property": "point defect", "of": {"defect": "Mg on Cu's site"}, "method": {"name": "r²SCAN+rVV10 supercell at one k-point, searched from several starting structures in PBEsol, corrected for its size, and set against HSE06's band edges", "program": "VASP 6.6.1, with our DFT code for the band edges and the permittivity, and pydefect 0.10.1 for the correction"}, "notes": ["Charges from +1 to −1 were calculated, in a supercell of 64 atoms whose images lie 9.7 Å apart. There, at one mean-value k-point, away from Γ, VASP relaxed nine defect structures with PBEsol, and then, with r²SCAN+rVV10, the best at each charge that the defect held. A relaxation stops, often at its first step in the second functional, once it is predicted to gain under 4 meV more in the first or 8 meV in the second, and that gain is counted. One that runs out of steps may have up to 50 meV left. The size correction (after Kumagai and Oba) uses a static permittivity of 7 to 37 by axis.", "Only the nearest neighbours are listed, so longer bonds may be left out.", "The remaining notes are on the crystal's structure and ground state.", "r²SCAN binds monovalent Cu in oxides too weakly against divalent Cu and the metal, by about 0.1 eV for each Cu atom in our test against measurement. So it makes Cu₂O unstable against CuO and Cu, though the real one is stable.", "r²SCAN+rVV10 puts Cu's and Ag's filled d levels too high, so such a compound's gap is typically 0.8 to 1.5 eV too narrow, and can close."], "caution": "Some of these results are doubtful; see the notes after them.", "values": {"host_band_gap_eV": 1.83, "stable_charges": [1, 0], "transition_levels": [{"charges": "+1/0", "above_valence_band_eV": 1.82, "below_conduction_band_eV": 0.01, "kind": "shallow donor"}], "formation_energy_with_fermi_level_at_valence_band_top_eV": {"+1": 0.49, "0": 2.31}, "formation_energy_with_fermi_level_in_mid_gap_eV": 1.41, "growth_for_these_energies": {"favours_the_defect": "most", "chemical_potentials_from_elements_at_0_K_eV": {"Mg": -4.27, "Cu": 0.0}, "in_equilibrium_with": ["the phases into which the crystal would decompose, in its place", "solid Bi₂CuO₄ from the Materials Project", "solid Bi₂O₃ from the Materials Project", "solid MgO from the Materials Project"]}}, "structure": {"cell": {"a": 6.019, "b": 3.559, "c": 6.624, "beta": 117.71}, "sites": [["Bi", "2e", 0.0864, 0.25, 0.2723], ["Cu", "2e", 0.4667, 0.25, 0.8393], ["O", "2e", 0.1248, 0.25, 0.6964], ["O", "2e", 0.7994, 0.25, 0.9205]], "relaxed_in": "r²SCAN+rVV10", "starting_structure": "a calculated one from the Materials Project"}, "ground_state": {"method": "r²SCAN+rVV10", "program": "our DFT code", "energy_above_hull_meV_per_atom": 63, "magnetic_order": "none"}, "notes_on_the_results": {"notes": ["Aligned by the mean electrostatic potential, HSE06's valence-band top lies 0.66 eV below r²SCAN+rVV10's, and its conduction-band bottom 0.21 eV above r²SCAN+rVV10's, whose gap is 0.96 eV with the supercell's settings. These values leave out spin–orbit coupling, which narrows the ground state's gap by 0.07 eV. Unless it is said below, a deep level stays put while those edges move, so its depth changes by that edge's shift.", "The level (+1/0) is shallow: no deeper state of its electron was found by a search that began in PBEsol, and a hydrogen-like model with a calculated band mass of 0.42 free-electron masses binds it by roughly 0.013 eV.", "At a charge of +1, it has 4 O at 1.94 to 2.10 Å, where Cu had 2 O at 1.82 Å, and lies 0.9 Å off the site.", "These energies put the crystal 63 meV per atom above its competing phases of other formulas, so it is taken as level with them, which narrows the chemical potentials' range or fixes them.", "At a charge of −1 the extra electrons spread widely from each of the search's usual starting structures that settled in PBEsol, whose conduction band lies too low. So three distorted starting structures were relaxed again at a k-point where that band lies 0.46 eV higher. None gave a settled structure with those electrons localised in the gap. A DX centre isn't ruled out.", "O₂ is taken as no richer than at 1000 K and 1 bar, and all else is at 0 K. No growth is in equilibrium with so unstable a crystal. Its own atoms' chemical potentials are on average 0.06 eV higher than those that are used, and one element's may be many times that, which would shift the formation energies, but not the levels.", "The remaining notes are on the crystal's structure and ground state.", "Learned potentials relaxed some other structures of this formula and put them higher, and DFT didn't calculate them, so one may still be lower."], "on_the_method": {"known_error": "Twenty donors' levels were 0.15 eV from measured ones on average, but the seven deeper than 0.1 eV were 0.4 off and the worst 1.4; formation energies were 0.5 eV off for Schottky and Frenkel pairs, nearly all in halides, and a like calculation of neutral oxygen vacancies was 0.8 eV off."}}, "run_times": {"this_property": ["Our DFT code, r²SCAN single point, 2 runs (8 atoms): 7 s (80 k-points) and 12 s (288 k-points) on 4 vCPUs (AMD EPYC).", "Our DFT code, r²SCAN single point with band energies, 3 runs (8 atoms, 80 k-points): from 9 s (bands at 42 k-points) to 17 s (bands at 153 k-points) on 4 vCPUs (AMD EPYC), summing to 35 s.", "Our DFT code, HSE06 single point with band energies (8 atoms, 128 k-points, bands at 2 k-points): 60 s on 16 vCPUs (AMD EPYC).", "Our DFT code, r²SCAN single point with band energies (8 atoms, 150 k-points, bands at 4 k-points): 9 s on 4 vCPUs (AMD EPYC).", "Our DFT code, r²SCAN DFPT Γ-point phonons, permittivity and Born charges with their ground state (8 atoms, 180 k-points, further k-points of its own for the field's response): 44 s on 16 vCPUs (AMD EPYC).", "pydefect, finite-size charge corrections, 8 runs: 2 to 3 s each on 4 vCPUs, summing to 17 s.", "Its runs, timed or not, include those on the perfect crystal, and any on an element, but not those behind its hull of competing phases."]}}